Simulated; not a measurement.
{"formula": "CrO3", "space_group": "Ama2", "property": "relaxed structure and formation energy", "method": {"name": "r²SCAN+rVV10", "program": "dft", "known_error": "On crystals of molecules or chains in our tests, it missed measured formation enthalpies by 0.07 eV per atom and volumes by 3% on average. Its competing phases and elements may have used any of our builds. Put on one zero, their energies agreed within 0.13 meV per atom in nine of ten, but about one magnetic run in fifty ended in another state."}, "notes": ["The hull is built from a list of measured and predicted phases of these elements, in the same method. Most of those were relaxed by a learned potential and then loosely by DFT, which in a few left the potential's cell as it was.", "In our tests the cohesive energies of 22 transition metals missed by 0.4 eV per atom on average, and a compound carries its elements' errors in proportion.", "A label such as O1 counts that element's sites, in the structure's order.", "The formation energy is relative to antiferromagnetic bcc Cr and O₂ molecules.", "The relaxed crystal is itself among the listed phases, one from the Materials Project.", "The gap in r²SCAN+rVV10 is typically 20 to 30% too narrow, by our tests."], "values": {"formation_energy_eV_per_atom": -1.658, "energy_above_hull_meV_per_atom": 43, "cohesive_energy_eV_per_atom": 4.73, "band_gap_eV": 2.25, "gap_is_direct": false, "least_direct_gap_eV": 2.31, "density_g_per_cm3": 3.02, "volume_Å3_per_atom": 13.73, "magnetic_order": "none", "dimensions_of_bonding": 1, "is_polar": true, "nearest_neighbours_Å": {"Cr–O": 1.56}, "neighbours": {"Cr": "4 O (1 at 1.56, 1 at 1.57 and 2 at 1.74 Å) [CrO₄ tetrahedron, uneven bonds]", "O1": "2 Cr at 1.74 Å (144° apart)", "O2": "1 Cr at 1.56 Å", "O3": "1 Cr at 1.57 Å"}, "shortest_distances_of_other_pairs_Å": {"Cr–Cr": 3.31}, "lowest_mixture_of_other_formulas": [{"formula": "CrO2", "space_group": "P4_2/mnm", "share_of_atoms": 0.75, "formation_energy_eV_per_atom": -2.245, "structure_is_from": "the Materials Project"}, {"formula": "O2", "space_group": "C2/m", "share_of_atoms": 0.25, "formation_energy_eV_per_atom": -0.068, "structure_is_from": "the Materials Project"}], "energy_above_that_mixture_meV_per_atom": 43}, "measured": ["Measured: cohesive energy 1733.6 kJ/mol (298.15 K, atomisation enthalpy at 298 K).", "Measured: cohesive energy 1733.6 kJ/mol, or 4.4919 eV per atom (298 K).", "Measured: cohesive energy 1733.6 kJ/mol (standard enthalpy of atomisation at 298 K).", "Measured: density 2.8 g/cm³.", "Measured: density 2.74 g/cm³.", "Measured: formation enthalpy -589.5 kJ/mol (orthorhombic, 298 K).", "Measured: formation enthalpy -137 kcal/mol (orthorhombic, 298 K).", "Measured: optical gap 2.0 eV.", "Measured: optical gap 2.0 eV (crystalline).", "Measured: volume 14.71 Å³/atom (diffraction)."], "structure": {"cell": {"a": 5.684, "b": 8.253, "c": 4.683}, "sites": [["Cr", "4b", 0.25, 0.1033, 0], ["O", "4a", 0, 0, 0.1158], ["O", "4b", 0.25, 0.1192, 0.6679], ["O", "4b", 0.25, 0.2778, 0.1313]], "relaxed_in": "r²SCAN+rVV10", "before_relaxation": {"source": "a calculated one from the Materials Project", "space_group": "Ama2", "cell": {"a": 5.705, "b": 8.555, "c": 4.717}, "sites": [["Cr", "4b", 0.25, 0.0986, 0], ["O", "4a", 0, 0, 0.1165], ["O", "4b", 0.25, 0.1087, 0.6669], ["O", "4b", 0.25, 0.2699, 0.1246]]}}, "notes_on_the_results": {"notes": ["DFT reaches this structure both by itself and after a learned potential has taken the relaxation's first steps. No distortion of lower symmetry was looked for, except any that an order of spins or orbitals brings, so the crystal may be unstable against one.", "Through its 4 O, Cr shares corners with 2 Cr (Cr–O–Cr 144°).", "The strongest bonds, judged by their lengths, form chains, and the shortest contact between those is O–O at 2.82 Å.", "Another structure of this formula, one built by analogy with a form of WO₃, in space group P2_1/m, is level with the crystal, and has nearly the same volume.", "No moments survive from a start with parallel spins.", "The band gap is indirect, from the zone-boundary point k = (0.5, 0.5, 0.5) to a point near k = (0, 0, 0.4). The least direct gap lies at the zone-boundary point k = (0, 0.5, 0.5). Here k is in the reciprocal axes of the conventional cell."]}, "run_times": {"relaxation_and_ground_state": ["r²SCAN+rVV10 single point, 2 runs (8 atoms, 72 k-points, spin-polarised): 10 to 17 s each on 4 vCPUs (Intel Xeon).", "r²SCAN+rVV10 relaxation, 4 runs (8 atoms): from 7 s (90 k-points, 2 steps) to 14 s (72 k-points, 6 steps) on 4 vCPUs (AMD EPYC), summing to 46 s.", "r²SCAN+rVV10 relaxation (8 atoms, 384 k-points, 2 steps): 6 s on 16 vCPUs (AMD EPYC).", "r²SCAN+rVV10 single point with band energies, 3 runs (8 atoms, 90 k-points): from 9 s (bands at 34 k-points) to 12 s (bands at 103 k-points) on 4 vCPUs (AMD EPYC), summing to 31 s.", "Together these used 8.5 vCPU-minutes."]}}